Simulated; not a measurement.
{"formula": "Sr3Fe2O4Cl2", "space_group": "I4/mmm", "property": "lattice thermal conductivity", "of": {"temperature_K": 600}, "method": {"name": "the phonons' Boltzmann equation with three-phonon, four-phonon and isotope scattering but none by spins, and wave-like tunnelling between branches, on forces from r²SCAN+U", "program": "The DFT code, phono3py 4.13 and FourPhonon 1.3, with our own scripts for the force constants", "known_error": "In our test of r²SCAN near 300 K on 7 crystals with such strongly damped phonons, it was typically a factor of 1.4 from the measured value, and mostly too low. None of those was a metal or a magnet, or held hydrogen."}, "notes": ["The crystal is taken as perfectly ordered, and any mixing of its elements on one kind of site, as in a solid solution, would usually lower the conductivity, and greatly if their masses differ widely.", "The conductivity is a mean over directions, for the perfect lattice as it is at 0 K, whether or not that survives to this temperature.", "The force constants were fitted to the forces in 42 randomly displaced supercells, with Born charges found by perturbation theory with PBEsol+U, on the crystal as relaxed in that, with a U of 3.5 eV on Fe.", "The strongest bonds set the cubic forces' share, which says little of a loosely held atom.", "The carriers' medians are weighted by the heat that each mode carries, and that of the free path needn't be the product of the other two. These medians follow whichever modes still carry the heat, so more scattering can raise them.", "The carriers' speed along a direction is only its part that way, and the figures that name no direction are of the mean.", "Branches are counted from the lowest at each wavevector.", "The phonons' mesh has 726 wavevectors, and a listed mode's share of the heat is that of all its equivalent wavevectors together. The modes nearest Γ also stand for the longer waves that the mesh misses, so their shares, and those of the lowest frequencies, depend on the mesh. The four-phonon rates are sampled at random, so the lifetime and share of a mode that is scattered mostly that way can be far off.", "Tunnelling between branches is in the conductivity, and is left out of the shares of the heat and of the medians.", "An element's sites are numbered in the order in which the structure lists them.", "The heat capacity and the diffusivity too are the vibrations' alone.", "Wavevectors q are in the reciprocal axes of the conventional cell.", "The remaining notes are on the crystal's structure and ground state.", "In our tests on oxides, the gap in r²SCAN with a U missed measured ones by 0.5 eV on average, and was about as often too wide as too narrow.", "r²SCAN+U can choose the wrong magnetic order, or give one to a crystal that really has none."], "caution": "Some of these results are doubtful; see the notes after them.", "values": {"conductivity_W_per_m_K": 1.8, "conductivity_by_axis_W_per_m_K": {"a": 2.4, "b": 2.4, "c": 0.72}, "isotopically_pure_conductivity_W_per_m_K": 1.8, "conductivity_in_100_nm_grains_W_per_m_K": 1.7, "conductivity_by_axis_within_one_100_nm_grain_W_per_m_K": {"a": 2.2, "b": 2.2, "c": 0.65}, "frequency_below_which_heat_is_carried_in_100_nm_grains_cm-1": {"50%": 98, "90%": 383}, "percent_of_heat_by_the_lowest_three_branches_in_100_nm_grains": 45, "lattice_thermal_diffusivity_mm2_per_s": 0.77, "isochoric_heat_capacity_MJ_per_m3_K": 2.4, "heat_carriers": {"median_free_path_nm": 2.8, "median_speed_km_per_s": 2.7, "median_lifetime_ps": 1.3, "percent_of_heat_capacity_that_carries_half_the_heat": 3.4}, "heat_carriers_along_the_best_direction": {"median_speed_km_per_s": 2.4, "median_lifetime_ps": 1.2, "percent_of_heat_capacity_that_carries_half_the_heat": 2.4}, "heat_carriers_along_the_worst_direction": {"median_speed_km_per_s": 1.5, "median_lifetime_ps": 3.4, "percent_of_heat_capacity_that_carries_half_the_heat": 0.26}, "frequency_below_which_heat_is_carried_cm-1": {"50%": 87, "90%": 361}, "percent_of_heat_by_frequency_cm-1": {"0 to 50": 28, "50 to 100": 28, "100 to 150": 11, "150 to 200": 8, "200 to 250": 8, "250 to 300": 5, "300 to 350": 2, "350 to 400": 2, "400 to 450": 3, "over 450": 5}, "percent_of_heat_by_branch": {"1": 11, "2": 23, "3": 16, "4": 4, "5": 4, "6": 2, "7 to 33": 40}, "modes_that_carry_the_most_heat": [{"branch": 3, "at": "q = (1/11, 0, 1/3)", "equivalent_wavevectors": 8, "frequency_cm-1": 49, "speed_km_per_s": 5.4, "lifetime_ps": 4.4, "percent_of_heat": 3.8}, {"branch": 2, "at": "q = (1/11, 0, 1/3)", "equivalent_wavevectors": 8, "frequency_cm-1": 34, "speed_km_per_s": 3.9, "lifetime_ps": 8.4, "percent_of_heat": 3.7}, {"branch": 2, "at": "q = (1/11, 0, 0)", "equivalent_wavevectors": 4, "frequency_cm-1": 32, "speed_km_per_s": 4.1, "lifetime_ps": 12, "percent_of_heat": 3.6}, {"branch": 3, "at": "q = (1/11, 0, 0)", "equivalent_wavevectors": 4, "frequency_cm-1": 45, "speed_km_per_s": 5.6, "lifetime_ps": 4.7, "percent_of_heat": 2.8}, {"branch": 2, "at": "q = (1/11, 0, 2/3)", "equivalent_wavevectors": 8, "frequency_cm-1": 41, "speed_km_per_s": 3.5, "lifetime_ps": 5.3, "percent_of_heat": 1.4}, {"branch": 1, "at": "q = (1/11, 0, 1/3)", "equivalent_wavevectors": 8, "frequency_cm-1": 24, "speed_km_per_s": 2.5, "lifetime_ps": 7.5, "percent_of_heat": 1.3}, {"branch": 1, "at": "q = (1/11, 0, 0)", "equivalent_wavevectors": 4, "frequency_cm-1": 20, "speed_km_per_s": 2.7, "lifetime_ps": 9.7, "percent_of_heat": 1.3}, {"branch": 2, "at": "q = (2/11, 1/11, 1/3)", "equivalent_wavevectors": 16, "frequency_cm-1": 56, "speed_km_per_s": 3.5, "lifetime_ps": 2.6, "percent_of_heat": 1.3}], "heat_capacity_weighted_anharmonic_linewidth_percent_of_frequency": 7.1, "cubic_forces_at_classical_thermal_displacements_percent_of_harmonic": 23, "four_phonon_percent_of_heat_carrying_phonons_scattering": 15, "tunnelling_percent_of_conductivity": 22}, "structure": {"cell": {"a": 4.023, "c": 22.652}, "sites": [["Sr", "2a", 0, 0, 0], ["Sr", "4e", 0, 0, 0.1516], ["Fe", "4e", 0, 0, 0.4265], ["O", "8g", 0, 0.5, 0.0774], ["Cl", "4e", 0, 0, 0.2955]], "relaxed_in": "r²SCAN+U (U = 2.5 eV on Fe)", "starting_structure": "a calculated one from the Materials Project"}, "ground_state": {"method": "r²SCAN+U", "program": "dft", "energy_above_hull_meV_per_atom": 41, "magnetic_order": "antiferromagnetic"}, "notes_on_the_results": {"notes": ["The forces are those of the antiferromagnetic state that was calculated, at 0 K. Its spins or orbitals then have less symmetry than the crystal, so the fit averages the force constants over their domains, and misses the harmonic forces by 1.0%. Heat that the spins carry is left out, and so is their scattering of phonons. That scattering would lower the lattice's part, above all where the spins are disordered. In our test at 300 K, MnF₂, MnO and MnTe, and NiO and Fe₂O₃ with a U, came out at 0.7 to 1.4 times their measured conductivities, but Cr₂O₃ at 3.4 times.", "The conductivity would be 17% higher without four-phonon scattering, and unchanged in the relaxation-time approximation.", "Our own correction for the longest sound waves, which phono3py's mesh samples poorly, gives 7% of the conductivity.", "The grains' walls are taken to scatter every phonon. The conductivity in grains includes 0.41 W/(m K) of tunnelling, which was calculated again with the walls' scattering added to the modes' widths. The values by axis within one grain include tunnelling.", "Tunnelling isn't calculated again for the mean values without four-phonon scattering and with one isotope of each element, but is held at 0.41 W/(m K).", "By the fitted force constants, the lowest optical mode at Γ is 69 cm⁻¹, moving the atoms mostly perpendicular to c, with 66% of its kinetic energy on Sr (66% on Sr2) and 16% on Fe; and the lowest mode of the waves that double the cell, at the zone-boundary point q = (0, 0, 1), is 32 cm⁻¹, moving the atoms mostly perpendicular to c, with 55% of its kinetic energy on Sr (29% on Sr2 and 26% on Sr1), 27% on Fe and 15% on O. Under 40 cm⁻¹ the fit can be off by tens of cm⁻¹, and can hide a weak instability. A mode can be low because its atoms are heavy, so these shares needn't show which atom is held most loosely.", "At 600 K its phonons are strongly damped. Heat then also shifts their frequencies, which is left out, and can change the value by a third or more.", "A separate calculation of its harmonic spectrum, by frozen waves, found no imaginary mode at its own wavevectors.", "The remaining notes are on the crystal's structure and ground state.", "The lowest calculated mixture of competing phases rests on the fitted energy of Fe, with which that metal's compounds are usually off by 0.1 eV for each of its atoms, and seldom by over 0.3. Alloys and other metal-rich compounds of Fe are left out in r²SCAN+U, and one of them might lower the mixture."]}, "run_times": {"this_property": ["Drawing of randomly displaced supercells: 1 s on 4 vCPUs (AMD EPYC).", "r²SCAN+U single point, 46 runs (spin-polarised): from 18 s (66 atoms, 2 k-points) to 1.8 min (66 atoms, 12 k-points) on 16 vCPUs, summing to 35 min.", "PBEsol+U single point, 5 runs (22 atoms, spin-polarised): from 9 s (20 k-points, light settings) to 26 s (100 k-points) on 4 vCPUs (AMD EPYC), summing to 82 s.", "PBEsol+U search for the lowest filling of the orbitals, 2 runs (22 atoms, 9 k-points, spin-polarised, light settings): 7 to 30 s each on 4 vCPUs (AMD EPYC).", "PBEsol+U relaxation (22 atoms, 36 k-points, spin-polarised, 6 steps): 16 s on 16 vCPUs (AMD EPYC).", "PBEsol+U single point with band energies, 3 runs (22 atoms, 100 k-points, spin-polarised): from 14 s (bands at 7 k-points) to 26 s (bands at 42 k-points) on 16 vCPUs (AMD EPYC), summing to 62 s.", "PBEsol+U DFPT permittivity and Born charges with their ground state (22 atoms, 48 k-points, further k-points of its own for the field's response, spin-polarised): 61 s on 16 vCPUs (AMD EPYC).", "phono3py and FourPhonon, phonon Boltzmann transport with three-phonon scattering and randomly sampled four-phonon processes, after a fit of force constants to given forces (11 atoms, 726 three-phonon q-points): 3.2 min on 16 vCPUs (AMD EPYC).", "Together these used 11 vCPU-hours."]}}